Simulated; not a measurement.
{"formula": "CaAgRhF6", "space_group": "P4_2nm", "property": "large polarons", "method": {"name": "r²SCAN, by Fröhlich's model and Feynman's solution of it, from the band masses, the Born charges and the vibrations at Γ", "program": "dft", "known_error": "In our tests on six simple semiconductors and halides, the electrons' coupling lay within 20% of the value that follows from measurements in five (listed by Devreese, arXiv:cond-mat/0004497) and was half of it in CuCl (whose measured phonon we took from memory), and holes, edges of d or f bands and compounds of Pb, Bi or Po weren't tested."}, "notes": ["Masses are in electron masses, at the polar phonons' energy from each band edge, and α is the Fröhlich coupling. The model leaves out short-range forces, which can trap a carrier whatever its α.", "Here k is in the reciprocal vectors of the cell that is given.", "The remaining notes are on the crystal's structure and ground state.", "r²SCAN puts Cu's and Ag's filled d levels too high, so such a compound's gap is typically 1 to 2 eV too narrow, and can close."], "caution": "Some of these results are doubtful; see the notes after them.", "values": {"electron_frohlich_coupling": null, "electron_polaron_binding_meV": null, "electron_polaron_mass_m_e": null, "hole_frohlich_coupling": null, "hole_polaron_binding_meV": null, "hole_polaron_mass_m_e": null, "mean_longitudinal_polar_phonon_meV": null}, "structure": {"cell": {"a": 5.111, "c": 10.268}, "sites": [["Ag", "2a", 0, 0, 0], ["Ca", "2a", 0, 0, 0.3274], ["Rh", "2a", 0, 0, 0.664], ["F", "4c", 0.1767, 0.1767, 0.5151], ["F", "4c", 0.1895, 0.1895, 0.805], ["F", "4c", 0.2251, 0.2251, 0.1721]], "relaxed_in": "r²SCAN", "starting_structure": "a calculated one from the Alexandria database"}, "ground_state": {"method": "r²SCAN", "program": "dft", "energy_above_hull_meV_per_atom": 38, "magnetic_order": "none"}, "notes_on_the_results": {"notes": ["A vibration at Γ is too near zero to tell whether the crystal would distort. It lies at 18i cm⁻¹, and its kinetic energy is 100% F.", "ε∞ is 2.87. What follows is for the undistorted crystal, and leaves out any vibration that stays imaginary with the long wave's own field. By the others, 1/ε∞ − 1/ε₀, as a mean over directions, is 0.179. The longitudinal polar modes that screen most lie between 17 and 70 meV. One mean stands for them only roughly. Of all this, only ε∞ counts as a value.", "Electrons, at A: the conductivity mass is 3.3, and α uses ⟨√m⟩² = 4.7. Summed over the polar modes, α is 7.22, and with a mean phonon of 43 meV the length √(ħ/2mω) is 4.3 Å. The polaron is bound by 363 meV, and its mass is 63. By direction and band, the masses run from about 2.9 to 9.1 or more, so one mass stands for them only roughly. The polaron's binding and mass are unsure, since so strongly coupled a carrier may well trap itself and hop, which a large polaron's model doesn't describe. None of these numbers for the electrons counts as a value, since the crystal may distort, and since their band is so far from a parabola that the fitted conductivity mass may be far too light, and since in r²SCAN another valley at a point near k = (0.28, 0.28, 0.49), or a flat stretch of the band, lies within 0.05 eV of their edge, and the model leaves that out.", "Holes, at A: the conductivity mass is 4.2, and α uses ⟨√m⟩² = 4.7. Summed over the polar modes, α is 7.27, and with a mean phonon of 42 meV the length √(ħ/2mω) is 4.4 Å. The polaron is bound by 361 meV, and its mass is 140. With the band's anisotropy, the coupling is taken to add to the polaron's mass as α = 8.10 would in a round band. By direction and band, the masses run from about 2.3 to 8.3 or more, so one mass stands for them only roughly. The polaron's binding and mass are unsure, since so strongly coupled a carrier may well trap itself and hop, which a large polaron's model doesn't describe. None of these numbers for the holes counts as a value, since the crystal may distort, and since in r²SCAN another valley at a point near k = (0.14, 0.14, 0), or a flat stretch of the band, lies within 0.05 eV of their edge, and the model leaves that out."]}, "run_times": {"this_property": ["r²SCAN DFPT Γ-point phonons, permittivity and Born charges with their ground state (18 atoms, 64 k-points, further k-points of its own for the field's response): 53 s on 16 vCPUs (AMD EPYC).", "r²SCAN single point with band energies (18 atoms, 75 k-points, bands at 49 k-points): 16 s on 16 vCPUs (AMD EPYC).", "r²SCAN single point with band energies, 6 runs (18 atoms, 75 k-points): from 11 s (bands at 7 k-points) to 21 s (bands at 10 k-points) on 4 vCPUs, summing to 95 s.", "Together these used 25 vCPU-minutes."]}}